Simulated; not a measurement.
{"formula": "C14H14N2O", "space_group": "P-1", "property": "effective masses", "method": {"name": "r²SCAN+rVV10 without spin–orbit coupling or phonons, as the bare bands' conductivity masses, averaged over each edge's carriers at 300 K", "program": "The DFT code and BoltzTraP2 26.3.1", "known_error": "We have no test on crystals of molecules or on bands as narrow as its electrons', whose masses depend strongly on the functional, and whose real carriers often hop as small polarons."}, "notes": ["A carrier's mass is the harmonic mean over directions.", "The distance to the next band is the least at one k-point, among the states within 0.1 eV of the edge.", "Values are capped at 50 mₑ. A heavier mass is only rough, and the interpolation's noise can make it far too light.", "Coordinates of k are in the reciprocal axes of the conventional cell.", "The remaining notes are on the crystal's structure and ground state.", "In a crystal of molecules, the gap in r²SCAN+rVV10 was typically 35 to 45% narrower than by G₀W₀ in our tests."], "structure": {"cell": {"a": 7.014, "b": 7.7, "c": 11.883, "alpha": 97.85, "beta": 102.45, "gamma": 115.84}, "sites": [["C", "2i", 0.1137, 0.3644, 0.4072], ["C", "2i", 0.1313, 0.7956, 0.6557], ["C", "2i", 0.1865, 0.8308, 0.7885], ["C", "2i", 0.1943, 0.9939, 0.8577], ["C", "2i", 0.2195, 0.6904, 0.8433], ["C", "2i", 0.2201, 0.525, 0.7763], ["C", "2i", 0.229, 0.0276, 0.982], ["C", "2i", 0.2513, 0.7115, 0.9666], ["C", "2i", 0.274, 0.8963, 0.1523], ["C", "2i", 0.2809, 0.3021, 0.3787], ["C", "2i", 0.2807, 0.5742, 0.0257], ["C", "2i", 0.2944, 0.1443, 0.4401], ["C", "2i", 0.3, 0.7631, 0.2095], ["C", "2i", 0.3046, 0.5982, 0.1449], ["H", "2i", 0.1408, 0.396, 0.5036], ["H", "2i", 0.1406, 0.5029, 0.3819], ["H", "2i", 0.1391, 0.0021, 0.4069], ["H", "2i", 0.1631, 0.9359, 0.6323], ["H", "2i", 0.1747, 0.1057, 0.8176], ["H", "2i", 0.2385, 0.7447, 0.6241], ["H", "2i", 0.2372, 0.248, 0.2818], ["H", "2i", 0.2702, 1.0278, 0.1938], ["H", "2i", 0.2814, 0.4469, 0.9748], ["H", "2i", 0.3161, 0.7864, 0.3037], ["H", "2i", 0.327, 0.4904, 0.1879], ["H", "2i", 0.3286, 0.1958, 0.5363], ["H", "2i", 0.4276, 0.1143, 0.4265], ["H", "2i", 0.4453, 0.434, 0.4058], ["O", "2i", 0.2421, 0.1708, 0.0497], ["N", "2i", 0.2181, 0.3876, 0.7205], ["N", "2i", 0.2515, 0.8733, 0.0331]], "relaxed_in": "r²SCAN+rVV10", "starting_structure": "a measured one from the Crystallography Open Database"}, "values": {"electron_mass_mₑ": 7.2, "electron_masses_by_direction_mₑ": {"along a": 3.3, "at 13° from the normal to the ac plane": 10, "at 3° from the normal to the ab plane": "over 50"}, "electron_density_of_states_mass_mₑ": 7.6, "effective_density_of_conduction_states_at_300_K_per_cm3": 5.2e+20, "conduction_bottom_at": "near k = (−0.42, 0.25, 0.22)", "distance_to_the_next_conduction_band_eV": 0.23, "hole_mass_mₑ": 2.9, "hole_masses_by_direction_mₑ": {"at 10° from [1−10]": 1.4, "at 16° from [110]": 3.3, "normal to the ab plane": "over 50"}, "hole_density_of_states_mass_mₑ": 3.8, "effective_density_of_valence_states_at_300_K_per_cm3": 1.8e+20, "valence_top_at": "zone-boundary point k = (0.5, 0, 0)", "distance_to_the_next_valence_band_eV": 0.51}, "ground_state": {"method": "r²SCAN+rVV10", "program": "dft", "energy_above_hull_meV_per_atom": 175, "magnetic_order": "none"}, "notes_on_the_results": {"notes": ["Electrons, whose edge lies at a point near k = (−0.42, 0.25, 0.22): 3.33 mₑ along a, 10.1 at 13° from the normal to the ac plane and 69 at 3° from the normal to the ab plane, with a harmonic mean of 7.25. Their density-of-states mass, with all bands and valleys, is 7.58 mₑ. At the edge's own wavevector, the next band lies 0.39 eV higher. Among the states within 0.1 eV of the edge, that vertical distance falls to about 0.23 eV.", "Holes, whose edge lies at the zone-boundary point k = (0.5, 0, 0): 1.38 mₑ at 10° from [1−10], 3.34 at 16° from [110] and 610 normal to the ab plane, with a harmonic mean of 2.93. Their density-of-states mass, with all bands and valleys, is 3.76 mₑ. At the edge's own wavevector, the next band lies 0.75 eV lower. Among the states within 0.1 eV of the edge, that vertical distance falls to about 0.51 eV."]}, "run_times": {"this_property": ["r²SCAN+rVV10 single point with band energies, 5 runs (62 atoms, 18 k-points): from 8 s (bands at 1 k-point) to 59 s (bands at 284 k-points) on 16 vCPUs, summing to 2.8 min.", "BoltzTraP2, band interpolation and Boltzmann transport (62 atoms, 4 bands, 306 irreducible k-points): 2 s on 4 vCPUs (Intel Xeon).", "Together these used 44 vCPU-minutes."]}}